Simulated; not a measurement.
{"fragment": "(CH3)2NNH2", "formula": "C2H8N2", "face": "ε-TaN(10-11)", "about": "Part of a network of reactions for the thermal atomic layer deposition of TaN on itself. The slab was cut from the crystal at rev-vdW-DF2's lattice (a = 5.210, c = 2.913 Å), and is 9.2 Å thick, with its lowest 58% of atoms held and N outermost. In rev-vdW-DF2 it had the lowest surface energy of 12 endings with the film's own formula, of 4 low-index faces that aren't polar, each in its smallest cell. In rev-vdW-DF2's tests of this slab with Cl, CO and an adatom, a finer k-mesh than the energies' moved an energy of adsorption by up to 0.02 eV (0.7%), a wider cell (where the site was the same) by 0.006 eV (0.3%), and more held layers by 0.03 eV (1.1%), where the percentages are of those energies' mean size. Vibrations are taken on a rigid slab, so by the reduced mass the stretch of a bond to one of its N, other than H's, can be a quarter or more too low. The film is taken to be this form of the crystal, though it may grow in another, or be amorphous.", "method": "Plane-wave PAW DFT. rev-vdW-DF2 made the structures and vibrations, from starts that learned potentials proposed, and r²SCAN+rVV10, optB88-vdW and RPBE are single points on those structures. optB88-vdW is close kin to rev-vdW-DF2, so their agreement shows little, and RPBE has no dispersion, so it binds large fragments too weakly. A star marks what is adsorbed. Each fragment is alone in its cell on a clean face, where a film that grows is crowded and rough. Energies are electronic, with no zero-point energy unless they say so. The slab is Ta48N48, with its lowest 56 atoms held, in a cell of 1.12 nm² by 25 Å, with a dipole correction. Its k-mesh is 2×2 shifted for structures and 3×3 shifted for energies, which are extrapolated from a Gaussian smearing of 0.2 eV. Each energy had a search for lower electronic states. rev-vdW-DF2's also tested for a magnet, and the other methods have spin only where it found one. Free molecules and solids were relaxed in rev-vdW-DF2 too, in cells and meshes of their own, and each method has one cutoff for them and the slab. Atoms count as bonded within 1.22 times the sum of their covalent radii plus 0.1 Å, and hollows of different stacking aren't told apart. Wavenumbers are with the slab held still, so by the reduced mass the stretch of a bond to one of its atoms is too low, by up to about half where that atom is much the lighter.", "search": "The learned potential PET-MAD relaxed 112 starts, which were made by docking it at random sites. It then tried 64 changes to the lowest. Another learned potential relaxed 144 more starts. DFT relaxed 5 of the proposed structures.", "known_errors": ["Against 9 binding energies of H, O and small molecules on Ru, Rh and Ir, derived from measurements, the mean absolute error was 0.33 eV (29% of the mean size) in rev-vdW-DF2, 0.49 (43%) in r²SCAN+rVV10, 0.33 (29%) in optB88-vdW and 0.29 (25%) in RPBE. In rev-vdW-DF2, all of them were too strong. RPBE's error is mostly that of NH₃ and two alkanes, which it binds too weakly or not at all. In rev-vdW-DF2, 7 differences between them of over 0.2 eV (0.61 on average) were 25% off, and 100% had the right sign. So rev-vdW-DF2 missed our pass mark (0.2 eV and 25%, with differences under 50% off and 85% right in sign). Trends between faces are barely tested. No measured case had a halogen, a precursor or a large ligand, or was on Mo or a compound.", "A random 75 early fragments were searched again, about three times as hard and from another seed. In rev-vdW-DF2 that found a state over 0.1 eV lower (3% of a mean formation energy) in 6 of them, by at most 0.8 eV. The larger ones among them had had about 50 to 65 starts on PET-MAD, where later ones have 112."], "first_starts_that_became_something_else_on_PET-MAD": {"N(CH3)2* + NH2*": 1}, "adsorption_energy_eV": {"reaction": "(CH3)2NNH2(g) → (CH3)2NNH2*", "rev-vdW-DF2": -2.06, "r²SCAN+rVV10": -2.3, "optB88-vdW": -2.14, "RPBE": -0.9, "range": "1.40 eV, 76% of their mean size (0.24 eV without RPBE)", "signs": "agree"}, "formation_energy_eV": {"reaction": "2 CH4(g) + 2 NH3(g) → (CH3)2NNH2* + 3 H2(g)", "rev-vdW-DF2": 1.33, "r²SCAN+rVV10": 1.45, "optB88-vdW": 1.24, "RPBE": 3.01, "range": "1.77 eV, 101% of their mean size (0.21 eV without RPBE)", "signs": "agree"}, "desorption": {"about": "Whole, by detailed balance with an ideal gas, assuming that every collision sticks with no barrier, on 15 sites a nm². It may react sooner. The adsorbate's atoms vibrate harmonically on a rigid slab, with imaginary modes and those under 50 cm⁻¹ raised to that, which understates the entropy of what is loosely bound.", "°C": [200, 300, 400], "rev-vdW-DF2_zero_point_change_on_adsorbing_eV": 0.08, "free_energy_of_adsorption_at_10_Pa_eV": {"rev-vdW-DF2": [-0.66, -0.39, -0.11], "r²SCAN+rVV10": [-0.9, -0.62, -0.35], "optB88-vdW": [-0.74, -0.47, -0.19], "RPBE": [0.5, 0.77, 1.04]}, "log10_rate_constant_per_s": {"rev-vdW-DF2": [-3.0, 0.6, 3.1], "r²SCAN+rVV10": [-5.5, -1.5, 1.3], "optB88-vdW": [-3.9, -0.1, 2.5], "RPBE": [9.3, 10.8, 11.8], "range": [14.8, 12.3, 10.5], "range_without_RPBE": [2.5, 2.1, 1.8]}}, "in_rev-vdW-DF2": {"bonded": "N to 1 Ta (×2)", "bonds_to_the_slab_Å": {"N5–Ta(s)": [2.31], "N10–Ta(s)": [2.57]}, "own_bonds_Å": {"C1–N5": 1.48, "N5–C6": 1.48, "N5–N10": 1.46}, "bader_charge_e": 0.06, "bader_charges_e": {"C1": 0.28, "N5": -0.73, "C6": 0.28, "N10": -0.76}, "work_function_eV": {"clean": 4.28, "with_it": 3.0}, "d_band_centre_of_the_bonded_atoms_when_clean_eV": 0.88, "largest_move_of_a_slab_atom_Å": 0.08, "wavenumbers_cm-1": "73 91 126 179 207 217 269 320 402 423 516 553 793 930 976 1048 1077 1112 1179 1206 1281 1381 1406 1415 1426 1437 1449 1553 2879 2915 3008 3008 3042 3051 3184 3298", "poses_and_their_eV_above_it_on_the_structures_mesh": [["N to 1 Ta (×2)", 0.0], ["N to 1 Ta (×2)", 0.06], ["N to 1 Ta", 0.07], ["N to 1 Ta", 0.09]], "structure_Å": "C1 0.00 0.00 2.34; H2 -0.34 -0.28 3.35; H3 0.25 -0.89 1.75; H4 0.89 0.64 2.40; N5 -1.07 0.76 1.65; C6 -1.51 1.89 2.50; H7 -0.66 2.58 2.61; H8 -1.83 1.52 3.49; H9 -2.34 2.42 2.01; N10 -2.19 -0.14 1.37; H11 -3.06 0.41 1.28; H12 -2.32 -0.78 2.18; Ta(s) -0.57 1.35 -0.53; Ta(s) -2.84 -1.28 -0.84"}, "run_times": ["a search for a fragment's poses with the learned potential PET-MAD (108 atoms): 727 s on 16 vCPUs (AMD EPYC).", "relaxations with a learned potential, and not DFT (108 atoms): 29 s on one shared H100.", "rev-vdW-DF2 relaxation of a slab, 6 runs (96 to 108 atoms): 72 to 409 s each on 16 vCPUs (AMD EPYC, Intel Xeon).", "rev-vdW-DF2 single point on a slab, with a search for lower electronic states, 3 runs (96 to 108 atoms): 51 to 1,028 s each on 16 vCPUs (AMD EPYC, Intel Xeon).", "r²SCAN+rVV10 single point on a slab, with a search for lower electronic states, 2 runs (96 to 108 atoms): 294 to 514 s each on 16 vCPUs (AMD EPYC, Intel Xeon).", "optB88-vdW single point on a slab, with a search for lower electronic states, 2 runs (96 to 108 atoms): 78 to 177 s each on 16 vCPUs (AMD EPYC, Intel Xeon).", "RPBE single point on a slab, with a search for lower electronic states, 2 runs (96 to 108 atoms): 77 to 153 s each on 16 vCPUs (AMD EPYC, Intel Xeon).", "rev-vdW-DF2 force constants of an adsorbate by finite differences in the DFT code, 2 runs (108 atoms): 1,156 to 2,743 s each on 16 vCPUs (AMD EPYC, Intel Xeon)."]}